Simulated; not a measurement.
{"formula": "CaZn3F8", "space_group": "Cm", "property": "surface energy and band edges", "of": {"face": "(1 1 0)", "terminations": ["F, with CaF at 0.67 Å beneath it as cut", "F, with ZnF2 at 0.66 Å beneath it as cut"]}, "method": {"name": "r²SCAN on a slab", "program": "dft"}, "notes": ["The cut breaks 7.1 Zn–F (1.99 to 2.04 Å) and 4.7 Ca–F (2.28 to 2.46 Å) bonds per nm², for the two new faces together.", "The slab's two sides differ, so its energy and stress are their means, and any pair of numbers is in the order of the terminations.", "The slab is bare and stoichiometric. A learned potential (PET-OMat) chose its cut.", "The remaining notes are on the crystal's structure and ground state.", "The gap of a halide in r²SCAN is typically 25 to 35% too narrow, by our tests."], "caution": "Some of these results are doubtful; see the notes after them.", "structure": {"cell": {"a": 12.441, "b": 3.9, "c": 6.498, "beta": 95.26}, "sites": [["Ca", "2a", 0, 0, 0], ["Zn", "2a", 0.1715, 0, 0.5673], ["Zn", "2a", 0.282, 0, 0.1366], ["Zn", "2a", 0.4728, 0, 0.5203], ["F", "2a", 0.1365, 0, 0.2487], ["F", "2a", 0.1794, 0, 0.8729], ["F", "2a", 0.3141, 0, 0.462], ["F", "2a", 0.4589, 0, 0.2098], ["F", "2a", 0.4603, 0, 0.8263], ["F", "2a", 0.6403, 0, 0.5563], ["F", "2a", 0.819, 0, 0.0864], ["F", "2a", 0.9989, 0, 0.5697]], "relaxed_in": "r²SCAN", "starting_structure": "a calculated one from the Alexandria database", "slab": {"atoms": 60, "thickness_A": 18.6, "surface_cell": {"a": 6.5, "b": 6.52, "gamma": 95.0}}}, "values": {"mean_surface_energy_J_per_m2": null, "ionisation_energy_eV": null, "electron_affinity_eV": null}, "ground_state": {"method": "r²SCAN", "program": "dft", "energy_above_hull_meV_per_atom": 58, "magnetic_order": "none"}, "notes_on_the_results": {"notes": ["As cut, the slab has an electric field inside, from a polar cut or from charge that passes between its sides, and it wasn't relaxed. Another termination of this face needn't have one. Such a field tilts a slab's levels, and makes its energy depend on its thickness. So its figures are unreliable, and none is given as a value."], "on_the_method": {"known_error": "None applies, since it gives no value."}}, "run_times": {"this_property": ["The learned potential PET-OMat, first guess at the structure, which DFT may not use (12 atoms): 9 s on 4 vCPUs (Intel Xeon).", "The learned potential PET-OMat, screening and relaxations of candidate slabs, 5 runs (at most 128 atoms): from 84 s (1 face) to 7.2 min (13 faces) on 16 vCPUs (AMD EPYC), summing to 16 min.", "r²SCAN relaxation in a fixed cell, 2 runs (6 k-points, cell with vacuum): 62 s (108 atoms, 6 steps) and 84 s (72 atoms, 13 steps) on 16 vCPUs (Intel Xeon).", "r²SCAN single point, 20 runs: from 10 s (24 atoms, 48 k-points) to 6.4 min (72 atoms, 63 k-points, cell with vacuum) on 16 vCPUs (Intel Xeon), summing to 35 min.", "r²SCAN single point, 6 runs: from 16 s (12 atoms, 96 k-points) to 47 s (72 atoms, 2 k-points, cell with vacuum) on 4 vCPUs (Intel Xeon), summing to 2.6 min.", "r²SCAN single point with band energies (108 atoms, 8 k-points, bands at 17 k-points, cell with vacuum): 3.0 min on 16 vCPUs (Intel Xeon).", "r²SCAN single point with band energies, 2 runs (12 atoms, bands at 1 k-point): 9 s (36 k-points) and 11 s (48 k-points) on 4 vCPUs (Intel Xeon).", "HSE06 single point with band energies (12 atoms, 36 k-points, bands at 3 k-points): 18 s on 16 vCPUs (Intel Xeon).", "HSE06 single point (72 atoms, 2 k-points, cell with vacuum): 52 s on 16 vCPUs (Intel Xeon).", "Together these used 15 vCPU-hours.", "These runs were for 7 cuts of its faces together."]}}